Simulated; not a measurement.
{"step": "CH3CO* → CH2CO* + H*", "face": "IrSi(011)", "about": "Part of a network of reactions for the thermal atomic layer deposition of IrSi on itself. The slab was cut from the crystal at rev-vdW-DF2's lattice (a = 5.556, b = 3.295, c = 6.265 Å), and is 7.4 Å thick, with its lowest 50% of atoms held and Si outermost. In rev-vdW-DF2 it had the lowest surface energy, by only 1 to 3%, of 38 endings of 9 low-index faces that aren't polar, each in its smallest cell, at chemical potentials midway between those of the film's equilibria with its two neighbouring solids. In rev-vdW-DF2's tests of this slab with Cl, CO and an adatom, a finer k-mesh than the energies' moved an energy of adsorption by up to 0.03 eV (1.6%), and more held layers by 0.07 eV (4.1%), where the percentages are of those energies' mean size.", "method": "Plane-wave PAW DFT in our DFT code. rev-vdW-DF2 made the structures and vibrations, from starts that learned potentials proposed, and r²SCAN+rVV10, optB88-vdW and RPBE are single points on those structures. optB88-vdW is close kin to rev-vdW-DF2, so their agreement shows little, and RPBE has no dispersion, so it binds large fragments too weakly. A star marks what is adsorbed. Each fragment is alone in its cell on a clean face, where a film that grows is crowded and rough. Energies are electronic, with no zero-point energy unless they say so. The slab is Ir48Si48, with its lowest 48 atoms held, in a cell of 1.57 nm² by 25 Å, with a dipole correction. Its k-mesh is 2×2 shifted for structures and 2×2 shifted for energies, which are extrapolated from a Gaussian smearing of 0.2 eV. Each energy had a search for lower electronic states. rev-vdW-DF2's also tested for a magnet, and the other methods have spin only where it found one. Wavenumbers are with the slab held still, so by the reduced mass the stretch of a bond to one of its atoms is too low, by up to about half where that atom is much the lighter. Reactants and products are each at their lowest found, and apart, from runs that aren't among those timed here. Atoms count as bonded within 1.22 times the sum of their covalent radii plus 0.1 Å, and hollows of different stacking aren't told apart.", "search": "The learned potential PET-MAD began 18 scans and 40 guesses with the bonds half made, and refined the lowest, which it also tried at 24 other places. Another learned potential climbed from 32 copies of the lowest tops. DFT tried 2 of the lowest paths, and a lower one may exist. Moves between sites and conformers are taken to be faster than the step. One calculator jumped between all these structures, which is the likely cause of any warning on its trajectory's energy.", "known_errors": ["Against 15 barriers of small molecules on Ru, Rh, Ir and NiAl, derived from measurements (three are those of functionals that match molecular beams, one of them RPBE), the mean absolute error was 0.41 eV (46% of the mean size) in rev-vdW-DF2, 0.50 (55%) in r²SCAN+rVV10, 0.35 (39%) in optB88-vdW and 0.16 (18%) in RPBE. On average rev-vdW-DF2 put the 7 from the gas 0.56 eV (77%) too low, the 5 splittings on the surface 0.29 eV (31%) too low and the 3 recombinations 0.28 eV (22%) too high. In rev-vdW-DF2, 29 differences between them of over 0.2 eV (0.87 on average) were 58% off, and 86% had the right sign. So rev-vdW-DF2 missed our pass mark (0.2 eV and 25%, with differences under 50% off and 85% right in sign). RPBE met it. Trends between faces are barely tested. No measured case had a halogen, a precursor or a large ligand, or was on Mo or a silicide.", "A random 162 steps were searched again on PET-MAD alone, about three times as hard and from another seed. In rev-vdW-DF2 its top was over 0.1 eV lower (about 14% of a typical barrier) in 24, and that much higher in 11. Only 10 of the lower ones were converged saddles that lead to the products, and those were at most 0.5 eV lower.", "As a test of the program alone, VASP made r²SCAN+rVV10 single points on the same structures for 1099 steps of smaller fragments without spin. Its barriers differed from our DFT code's by a mean 0.004 eV (0.6% of their mean size), and by at most 0.03."], "outcome": "The top is a saddle that was converged on DFT's forces, with a negative curvature along its mode. DFT relaxations from its two sides gave the structures before and after it. Those could stop at 0.05 eV/Å, so either may be a shelf and no true minimum.", "top_above_the_reactants_eV": {"rev-vdW-DF2": 1.09, "r²SCAN+rVV10": 1.05, "optB88-vdW": 1.22, "RPBE": 1.28, "range": "0.23 eV, 20% of their mean size (0.17 eV without RPBE)"}, "reaction_energy_eV": {"rev-vdW-DF2": 0.3, "r²SCAN+rVV10": 0.12, "optB88-vdW": 0.44, "RPBE": 0.43, "range": "0.32 eV, 99% of their mean size (0.32 eV without RPBE)", "signs": "agree"}, "rates": {"about": "By transition-state theory, at kT/h over the highest in free energy of the top and the two sides, with no tunnelling, diffusion or count of equivalent paths. Where two fragments meet, a constant is per site, and is to be multiplied by both coverages. The adsorbate's atoms vibrate harmonically on a rigid slab, with imaginary modes and those under 50 cm⁻¹ raised to that, which understates the entropy of what is loosely bound.", "°C": [200, 300, 400], "forward": {"rev-vdW-DF2_zero_point_change_to_the_top_eV": -0.17, "rev-vdW-DF2_prefactor_over_the_top_at_300_°C_per_s": "1.7e+12", "log10_rate_constant_per_s": {"rev-vdW-DF2": [2.4, 4.2, 5.4], "r²SCAN+rVV10": [2.8, 4.5, 5.7], "optB88-vdW": [1.0, 3.0, 4.4], "RPBE": [0.4, 2.5, 4.0], "range": [2.4, 2.0, 1.7], "range_without_RPBE": [1.8, 1.5, 1.3]}}, "backward": {"rev-vdW-DF2_zero_point_change_to_the_top_eV": -0.06, "rev-vdW-DF2_prefactor_over_the_top_at_300_°C_per_s": "8.8e+12", "log10_rate_constant_per_s": {"rev-vdW-DF2": [5.2, 6.6, 7.5], "r²SCAN+rVV10": [3.6, 5.3, 6.4], "optB88-vdW": [5.3, 6.6, 7.6], "RPBE": [4.5, 6.0, 7.1], "range": [1.7, 1.3, 1.2], "range_without_RPBE": [1.7, 1.3, 1.2]}}}, "in_rev-vdW-DF2": {"apart": {"CH3CO*": "C to 1 Ir and 1 Si; O to 1 Si", "CH2CO*": "C to 1 Si; C to 1 Ir and 2 Si; O to 1 Si", "H*": "H to 1 Ir"}, "along_the_path": {"before": {"eV_against_the_top_on_the_structures_mesh": -0.96, "parting_C1–H4_Å": 1.1, "bonded": "C to 1 Ir and 1 Si; O to 1 Si"}, "top": {"eV_against_the_top_on_the_structures_mesh": 0.0, "parting_C1–H4_Å": 1.65, "bonded": "H to 1 Ir; C to 1 Ir and 1 Si; O to 1 Si"}, "after": {"eV_against_the_top_on_the_structures_mesh": -0.27, "parting_C1–H4_Å": 2.8, "bonded": "H to 1 Ir; C to 1 Ir and 1 Si; O to 1 Si"}}, "at_the_top": {"bonds_to_the_slab_Å": {"H4–Ir(s)": [1.74], "C5–Ir(s)": [2.04], "C5–Si(s)": [2.39], "O6–Si(s)": [1.74]}, "own_bonds_Å": {"C1–H2": 1.09, "C1–H3": 1.09, "C1–C5": 1.39, "C5–O6": 1.34}, "bader_charge_e": -0.73, "bader_charges_e": {"C1": -0.07, "H2": 0.05, "H3": 0.06, "H4": 0.06, "C5": 0.47, "O6": -1.3}, "work_function_eV": {"clean": 4.95, "with_it": 4.86}, "d_band_centre_of_the_bonded_atoms_when_clean_eV": -2.11, "largest_move_of_a_slab_atom_Å": 0.21, "wavenumbers_cm-1": "731i 161 181 281 348 444 528 608 686 787 934 967 1088 1162 1343 1459 3021 3129", "structure_Å": "C1 0.00 0.00 2.12; H2 -0.85 -0.68 2.02; H3 0.16 0.47 3.09; H4 -0.68 0.97 0.97; C5 1.09 -0.15 1.27; O6 2.26 0.40 1.58; Ir(s) -1.06 1.16 -0.71; Ir(s) 0.92 -0.84 -0.65; Si(s) 3.07 0.37 0.05"}}, "run_times": ["a search for a fragment's poses with the learned potential PET-MAD (102 atoms): 451 s on 16 vCPUs (AMD EPYC).", "a search for a step's saddles with the learned potential PET-MAD (102 atoms): 1,061 s on 16 vCPUs (AMD EPYC).", "rev-vdW-DF2 search for a saddle and its ends in our DFT code, with the learned potential PET-MAD choosing the steps (102 atoms): 709 s on 16 vCPUs (AMD EPYC).", "rev-vdW-DF2 relaxation of a slab in our DFT code (96 atoms): 55 s on 16 vCPUs (AMD EPYC).", "rev-vdW-DF2 single point on a slab in our DFT code, with a search for lower electronic states, 3 runs (96 to 102 atoms): 29 to 266 s each on 16 vCPUs (AMD EPYC).", "r²SCAN+rVV10 single point on a slab in our DFT code, with a search for lower electronic states, 2 runs (96 to 102 atoms): 116 to 166 s each on 16 vCPUs (AMD EPYC).", "optB88-vdW single point on a slab in our DFT code, with a search for lower electronic states, 2 runs (96 to 102 atoms): 31 to 58 s each on 16 vCPUs (AMD EPYC).", "RPBE single point on a slab in our DFT code, with a search for lower electronic states, 2 runs (96 to 102 atoms): 21 to 42 s each on 16 vCPUs (AMD EPYC, Intel Xeon).", "searches for saddles and their ends with a learned potential, and not DFT (102 atoms): 65 s on one shared H100.", "rev-vdW-DF2 force constants of an adsorbate by finite differences in our DFT code (102 atoms): 2,162 s on 16 vCPUs (AMD EPYC)."]}